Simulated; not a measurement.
{"formula": "C12H15ClO3", "space_group": "P-1", "property": "refractive index and optical absorption", "method": {"name": "r²SCAN+rVV10 by independent particles, moved to HSE06's gap, without excitons, local fields, phonons or spin–orbit coupling", "program": "dft", "known_error": "In our tests on three crystals of molecules or rare-gas atoms the refractive index was 6 to 9% too high, partly because their relaxed cells are denser than the measured ones."}, "notes": ["Local fields, which are strong in a molecule or a molecular ion, would lower the index most along its bonds, and can halve the birefringence, though they hardly changed a carbonate's.", "The onsets rest on HSE06's gap, which is too narrow in such crystals, and leave out excitons, which lower a real edge and so take back much of that error, or reverse it. In our two tests, that gap lay 0.3 and 0.4 eV above the measured edge of absorption.", "Coordinates of k are in the reciprocal axes of the conventional cell.", "The remaining notes are on the crystal's structure and ground state.", "In a crystal of molecules, the gap in r²SCAN+rVV10 was typically 35 to 45% narrower than by G₀W₀ in our tests."], "values": {"refractive_index_at_long_wavelengths": 1.75, "electronic_permittivity": 3.06, "refractive_index_at_589_nm": 1.8, "refractive_index_at_589_nm_by_polarisation": {"at 34° from c": 1.59, "at 27° from b": 1.8, "at 52° from a": 1.98}, "birefringence_at_long_wavelengths": 0.32, "birefringence_at_589_nm": 0.389, "abbe_number": 19, "onset_of_direct_absorption_at_1_per_μm_eV": 4.07, "onset_above_band_gap_eV": 0.06, "onset_of_direct_absorption_at_10_per_μm_eV": 4.07, "direct_absorption_at_589_nm_per_μm": 0, "efficiency_of_an_ideal_solar_cell_0.5_μm_thick_by_direct_absorption_percent": 0.0}, "structure": {"cell": {"a": 5.164, "b": 9.552, "c": 11.281, "alpha": 99.05, "beta": 96.61, "gamma": 92.43}, "sites": [["C", "2i", 0.0106, 0.386, 0.1471], ["C", "2i", 0.0225, 0.7595, 0.8944], ["C", "2i", 0.0819, 0.1386, 0.6865], ["C", "2i", 0.1512, 0.1463, 0.1508], ["C", "2i", 0.2003, 0.6951, 0.5763], ["C", "2i", 0.2215, 0.4383, 0.2343], ["C", "2i", 0.2171, 0.2311, 0.7998], ["C", "2i", 0.3562, 0.1989, 0.2372], ["C", "2i", 0.3806, 0.5973, 0.6302], ["C", "2i", 0.3992, 0.3451, 0.2808], ["C", "2i", 0.4031, 0.7377, 0.0341], ["C", "2i", 0.4412, 0.1618, 0.863], ["H", "2i", 0.0111, 0.0351, 0.703], ["H", "2i", 0.0781, 0.8089, 0.3555], ["H", "2i", 0.0467, 0.6343, 0.5123], ["H", "2i", 0.1221, 0.5399, 0.8853], ["H", "2i", 0.0677, 0.255, 0.8603], ["H", "2i", 0.1226, 0.0343, 0.1138], ["H", "2i", 0.1113, 0.7621, 0.6464], ["H", "2i", 0.284, 0.3321, 0.7764], ["H", "2i", 0.3106, 0.7666, 0.5311], ["H", "2i", 0.3027, 0.6518, 0.0684], ["H", "2i", 0.3677, 0.069, 0.8981], ["H", "2i", 0.4165, 0.5911, 0.333], ["H", "2i", 0.4259, 0.8757, 0.2024], ["H", "2i", 0.489, 0.126, 0.2722], ["H", "2i", 0.475, 0.3081, 0.0336], ["O", "2i", 0.2148, 0.822, 0.9791], ["O", "2i", 0.2525, 0.5781, 0.2727], ["O", "2i", 0.3427, 0.4663, 0.5984], ["Cl", "2i", 0.3021, 0.1004, 0.5734]], "relaxed_in": "r²SCAN+rVV10", "starting_structure": "a measured one from the Crystallography Open Database"}, "ground_state": {"method": "r²SCAN+rVV10", "program": "dft", "energy_above_hull_meV_per_atom": 165, "magnetic_order": "none"}, "notes_on_the_results": {"notes": ["Every transition is moved up by 0.79 eV, which makes the least direct gap 4.07 eV, as in HSE06. The band gap in HSE06 is 4.01 eV, and without phonons nothing is absorbed between the two.", "The transition across r²SCAN+rVV10's least direct gap, at the zone-boundary point k = (0, 0.5, −0.5), is allowed: its Kane energy 2|p|²/m is 1.00 eV, as a mean over polarisations.", "Some polarisation reaches 1 per μm at 4.07 eV, and each has done so by 4.69 eV. But they don't all reach it at once until 6.08 eV.", "Up to 11 eV, the mean ε₂, smoothed by 0.1 eV, has 5 peaks, of which the lowest in energy and the most prominent are 3.0 at 4.1 eV, 2.1 at 5.5 eV, 1.7 at 6.1 eV and 1.6 at 7.5 eV.", "The remaining notes are on the crystal's structure and ground state.", "Its volume ends 8% smaller than in the measured structure from which it began. The calculation leaves out thermal and zero-point expansion."]}, "run_times": {"this_property": ["HSE06 single point with band energies (62 atoms, 12 k-points, bands at 5 k-points): 30 s on 16 vCPUs (AMD EPYC).", "r²SCAN+rVV10 single point with independent-particle optics (62 atoms, 36 k-points, 18-point k-mesh for the optics, 228 bands, k·p interpolation between the k-points): 30 s on 16 vCPUs (AMD EPYC).", "r²SCAN+rVV10 single point with independent-particle optics (62 atoms, 36 k-points, 1 k-point for the optics, 84 empty bands): 27 s on 16 vCPUs (AMD EPYC).", "Together these used 23 vCPU-minutes."]}}